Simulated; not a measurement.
{"formula": "ZnGa2Te4", "space_group": "P-42m", "property": "Bader charges", "method": {"name": "r²SCAN+rVV10, with Bader's analysis of the density", "program": "our DFT code", "known_error": "In our tests on over 100 crystals, our DFT code's and VASP's mean charges of an element differed by 0.01 e in the median, and by about 0.3 e at most, in perchlorates, where our DFT code's match a calculation with all the electrons."}, "notes": ["A Bader charge is not an oxidation state: in a salt it's usually smaller, and in an alloy it also counts how the atoms share the space.", "Our own script averages the atoms' charges, and gives any maximum of the density on a bond between two like atoms of a non-metal or metalloid to those atoms.", "The values leave out spin–orbit coupling.", "The remaining notes are on the crystal's structure and ground state.", "Without spin–orbit coupling, a narrow gap in r²SCAN+rVV10 of a compound of Sb, Te, Hg or Tl can be too wide as well as too narrow.", "With spin–orbit coupling a gap in r²SCAN+rVV10 is usually too narrow, so it needn't be nearer the real one than the gap without."], "caution": "The crystal's structure or ground state is in some doubt; see the notes after the results.", "structure": {"cell": {"a": 5.906, "c": 6.006}, "sites": [["Zn", "1a", 0, 0, 0], ["Ga", "2f", 0.5, 0, 0.5], ["Te", "4n", 0.2679, 0.2679, 0.2324]], "relaxed_in": "r²SCAN+rVV10", "starting_structure": "a calculated one from the Alexandria database"}, "values": {"mean_charges_e": {"Zn": 0.55, "Ga": 0.69, "Te": -0.48}, "mean_basin_volumes_Å3": {"Zn": 17.0, "Ga": 18.2, "Te": 39.0}}, "ground_state": {"method": "r²SCAN+rVV10", "program": "our DFT code", "energy_above_hull_meV_per_atom": 7, "magnetic_order": "none"}, "notes_on_the_results": {"notes": ["The remaining notes are on the crystal's structure and ground state.", "The crystal lies 7 meV per atom above another structure of this formula, one from the Materials Project in space group I-4."]}, "run_times": {"this_property": ["Our DFT code, r²SCAN+rVV10 single point with Bader charges (7 atoms, 192 k-points): 18 s on 4 vCPUs (AMD EPYC)."]}}